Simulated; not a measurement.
{"formula": "C16H11F3N2O3", "space_group": "P-1", "property": "effective masses", "method": {"name": "r²SCAN+rVV10 without spin–orbit coupling or phonons, as the bare bands' conductivity masses, averaged over each edge's carriers at 300 K", "program": "The DFT code and BoltzTraP2 26.3.1"}, "notes": ["A carrier's mass is the harmonic mean over directions.", "The distance to the next band is the least at one k-point, among the states within 0.1 eV of the edge.", "A density-of-states mass gives the effective density of states at 300 K, and can lie under the conductivity mass where a band isn't parabolic.", "Values are capped at 50 mₑ. A heavier mass is only rough, and the interpolation's noise can make it far too light.", "Coordinates of k are in the reciprocal axes of the conventional cell.", "The remaining notes are on the crystal's structure and ground state.", "In a crystal of molecules, the gap in r²SCAN+rVV10 was typically 35 to 45% narrower than by G₀W₀ in our tests."], "caution": "The crystal's structure or ground state is in some doubt; see the notes after the results.", "values": {"electron_mass_mₑ": 25, "electron_masses_by_direction_mₑ": {"at 5° from a": 11, "at 5° from [1−1−1]": "over 50", "at 10° from [01−1]": "over 50"}, "electron_density_of_states_mass_mₑ": 15, "effective_density_of_conduction_states_at_300_K_per_cm3": 1.4e+21, "conduction_bottom_at": "near k = (−0.06, 0.25, 0.32)", "distance_to_the_next_conduction_band_eV": 0.0, "hole_mass_mₑ": 17, "hole_masses_by_direction_mₑ": {"at 6° from [110]": 8.5, "at 22° from [1−11]": 26, "at 6° from [10−1]": "over 50"}, "hole_density_of_states_mass_mₑ": 13, "effective_density_of_valence_states_at_300_K_per_cm3": 1.2e+21, "valence_top_at": "zone-boundary point k = (0, 0, 0.5)", "distance_to_the_next_valence_band_eV": 0.01}, "structure": {"cell": {"a": 7.037, "b": 9.912, "c": 11.087, "alpha": 70.45, "beta": 69.85, "gamma": 78.98}, "sites": [["C", "2i", 0.0039, 0.3397, 0.2233], ["C", "2i", 0.0698, 0.0186, 0.2322], ["C", "2i", 0.0851, 0.1377, 0.12], ["C", "2i", 0.0887, 0.3438, 0.4186], ["C", "2i", 0.1314, 0.5338, 0.7928], ["C", "2i", 0.1441, 0.3004, 0.3018], ["C", "2i", 0.163, 0.8867, 0.2159], ["C", "2i", 0.1881, 0.1284, 0.9906], ["C", "2i", 0.2208, 0.315, 0.4936], ["C", "2i", 0.2721, 0.8761, 0.087], ["C", "2i", 0.2813, -0.003, 0.9752], ["C", "2i", 0.3371, 0.2298, 0.261], ["C", "2i", 0.3391, 0.6239, 0.1671], ["C", "2i", 0.4103, 0.2416, 0.4534], ["C", "2i", 0.4529, 0.7865, 0.4622], ["C", "2i", 0.4688, 0.1997, 0.337], ["H", "2i", -0.0124, 0.0285, 0.3318], ["H", "2i", 0.0588, 0.5996, 0.5507], ["H", "2i", 0.1529, 0.7942, 0.3033], ["H", "2i", 0.1972, 0.2231, 0.9046], ["H", "2i", 0.1786, 0.3488, 0.5836], ["H", "2i", 0.1759, 0.6141, 0.212], ["H", "2i", 0.3655, -0.0142, 0.8765], ["H", "2i", 0.3871, 0.2019, 0.1678], ["H", "2i", 0.4096, 0.6173, 0.2429], ["H", "2i", 0.4092, 0.5388, 0.1203], ["H", "2i", 0.3829, 0.8559, 0.6951], ["O", "2i", 0.1837, 0.4348, 0.744], ["O", "2i", 0.2068, 0.5366, 0.8947], ["O", "2i", 0.3759, 0.7553, 0.0611], ["N", "2i", 0.0094, 0.726, 0.8627], ["N", "2i", 0.1324, 0.6578, 0.9334], ["F", "2i", 0.2808, 0.8687, 0.5024], ["F", "2i", 0.3956, 0.6633, 0.4633], ["F", "2i", 0.455, 0.1459, 0.6678]], "relaxed_in": "r²SCAN+rVV10", "starting_structure": "a measured one from the Crystallography Open Database"}, "ground_state": {"method": "r²SCAN+rVV10", "program": "dft", "energy_above_hull_meV_per_atom": 363, "magnetic_order": "none"}, "notes_on_the_results": {"notes": ["The conduction band comes within 0.02 eV of its bottom at the zone-boundary point k = (0, 0, 0.5) too.", "Electrons, whose edge lies at a point near k = (−0.06, 0.25, 0.32): 10.6 mₑ at 5° from a, 61 at 5° from [1−1−1] and 140 at 10° from [01−1], with a harmonic mean of 25.4. Their band comes within 0.02 eV of that edge at the zone-boundary point k = (0, 0, 0.5), where the gap counts as direct. Their density-of-states mass, with all bands and valleys, is 14.8 mₑ. At the edge's own wavevector, the next band lies 0.04 eV higher. Among the states within 0.1 eV of the edge, that vertical distance falls to zero.", "Holes, whose edge lies at the zone-boundary point k = (0, 0, 0.5): 8.49 mₑ at 6° from [110], 26.2 at 22° from [1−11] and 62 at 6° from [10−1], with a harmonic mean of 17.4. Their density-of-states mass, with all bands and valleys, is 13.0 mₑ. At the edge's own wavevector, the next band lies 0.18 eV lower. Among the states within 0.1 eV of the edge, that vertical distance falls to about 0.01 eV.", "The remaining notes are on the crystal's structure and ground state.", "Its volume ends 9% smaller and its cell's a ends 6% shorter than in the measured structure from which it began. The calculation leaves out thermal and zero-point expansion."], "on_the_method": {"known_error": "We have no test on crystals of molecules or on bands as narrow as its electrons' and holes', whose masses depend strongly on the functional, and whose real carriers often hop as small polarons."}}, "run_times": {"this_property": ["r²SCAN+rVV10 single point with band energies, 6 runs (70 atoms, 18 k-points): from 11 s (bands at 2 k-points) to 2.3 min (bands at 320 k-points) on 16 vCPUs, summing to 7.5 min.", "BoltzTraP2, band interpolation and Boltzmann transport (70 atoms, 6 bands, 323 irreducible k-points): 4 s on 4 vCPUs (AMD EPYC).", "Together these used 2.0 vCPU-hours."]}}